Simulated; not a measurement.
{"formula": "TlF", "space_group": "P4/nmm", "property": "infrared spectrum", "method": {"name": "r²SCAN+rVV10, from the harmonic vibrations at Γ and the Born charges, with the response to a field in r²SCAN", "program": "dft", "known_error": "In our tests of r²SCAN on 200 measured infrared and Raman lines of 41 crystals, half of the frequencies were within 1.6% and nine in ten within 7%, soft ones worst, but no intensity was compared with a measurement."}, "notes": ["By symmetry, the optical modes are 2A1g + 2Eg, seen in Raman spectra alone; and A2u + Eu, seen in infrared spectra alone.", "The lines are at their harmonic, transverse frequencies. Stability away from Γ wasn't calculated. Intensities are areas, averaged over directions and for a mole of the formula as it's written. A relative one has the largest as 100, and is null where symmetry forbids the line. Brackets give the direction of the field that is absorbed. Only the main shares of the kinetic energy are given.", "The values leave out spin–orbit coupling.", "The remaining notes are on the crystal's structure and ground state.", "Without spin–orbit coupling, the gap in r²SCAN+rVV10 of a halide of Tl or Pb is typically about 10% too narrow.", "With spin–orbit coupling a gap in r²SCAN+rVV10 is usually too narrow, so it needn't be nearer the real one than the gap without."], "values": {"infrared_active_lines": 2, "strongest_line_cm-1": 87, "its_intensity_km_per_mol": 362, "total_intensity_km_per_mol": 604, "highest_polar_longitudinal_frequency_cm-1": 346, "lines": [{"frequency_cm-1": 38, "symmetry": "Eg", "relative_intensity": null, "raman_active": true, "kinetic_energy": "Tl 100%"}, {"frequency_cm-1": 87, "symmetry": "Eu (⊥ c)", "relative_intensity": 100, "raman_active": false, "kinetic_energy": "F 91%"}, {"frequency_cm-1": 100, "symmetry": "A1g", "relative_intensity": null, "raman_active": true, "kinetic_energy": "Tl 100%"}, {"frequency_cm-1": 148, "symmetry": "Eg", "relative_intensity": null, "raman_active": true, "kinetic_energy": "F 100%"}, {"frequency_cm-1": 226, "symmetry": "A2u (∥ c)", "relative_intensity": 67, "raman_active": false, "kinetic_energy": "F 91%"}, {"frequency_cm-1": 229, "symmetry": "A1g", "relative_intensity": null, "raman_active": true, "kinetic_energy": "F 100%"}]}, "structure": {"origin_choice": 2, "cell": {"a": 3.643, "c": 6.131}, "sites": [["Tl", "2c", 0.25, 0.25, 0.2395], ["F", "2c", 0.25, 0.25, 0.6343]], "relaxed_in": "r²SCAN+rVV10", "starting_structure": "a calculated one from the Materials Project"}, "ground_state": {"method": "r²SCAN+rVV10", "program": "dft", "energy_above_hull_meV_per_atom": 0, "magnetic_order": "none"}, "notes_on_the_results": {"notes": ["The Born charges, as means over directions and each element's atoms, are 1.89 for Tl and −1.89 for F."]}, "run_times": {"this_property": ["r²SCAN+rVV10 finite-difference Γ-point phonons with their ground state (4 atoms, 128 k-points): 17 s on 4 vCPUs (Intel Xeon).", "r²SCAN DFPT permittivity and Born charges with their ground state (4 atoms, 128 k-points, further k-points of its own for the field's response): 18 s on 4 vCPUs (Intel Xeon).", "Together these used 2.3 vCPU-minutes."]}}